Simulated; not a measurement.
{"formula": "UTcC2", "space_group": "Pnma", "property": "Bader charges", "method": {"name": "r²SCAN, with Bader's analysis of the density", "program": "our DFT code", "known_error": "In our tests on over 100 crystals, our DFT code's and VASP's mean charges of an element differed by 0.01 e in the median, and by about 0.3 e at most, in perchlorates, where our DFT code's match a calculation with all the electrons."}, "notes": ["Sites are numbered by element in the order of the structure's list, and are given only where an element's atoms differ by 0.05 e or more.", "A Bader charge is not an oxidation state: in a salt it's usually smaller, and in an alloy it also counts how the atoms share the space.", "Our own script averages the atoms' charges, and gives any maximum of the density on a bond between two like atoms of a non-metal or metalloid to those atoms.", "Electrons between the atoms, as in an electride, count as an atom's unless the density has a maximum there.", "The values leave out spin–orbit coupling.", "The remaining notes are on the crystal's structure and ground state.", "A partly filled 5f shell has several states in r²SCAN, and a calculation can end in one that is up to 0.1 eV per atom above the lowest, with another gap and another ranking of the magnetic orders. In our tests, r²SCAN's volumes for metals with moments on uranium ran from 4% too small to 7% too large. In our tests against measurement, r²SCAN bound uranium's carbides too weakly, by 0.05 to 0.3 eV per atom, and most where they have least carbon.", "DFT can miss strong correlation in the 5f bands of uranium, so the real states at the Fermi level may be quite different.", "r²SCAN can give a metal moments that are too large, or that the real one lacks, and can choose the wrong order."], "caution": "The crystal's structure or ground state is in some doubt; see the notes after the results.", "values": {"mean_charges_e": {"U": 1.9, "Tc": 0.9, "C": -1.4}, "charges_of_unlike_sites_e": {"C1": -1.43, "C2": -1.37}, "mean_basin_volumes_Å3": {"U": 15.8, "Tc": 12.9, "C": 10.2}}, "structure": {"cell": {"a": 5.631, "b": 3.192, "c": 10.964}, "sites": [["U", "4c", 0.081, 0.25, 0.1421], ["Tc", "4c", 0.4227, 0.25, 0.8981], ["C", "4c", 0.1624, 0.25, 0.7572], ["C", "4c", 0.2405, 0.25, 0.4926]], "relaxed_in": "r²SCAN", "starting_structure": "a calculated one from the Materials Project"}, "ground_state": {"method": "r²SCAN", "program": "our DFT code", "energy_above_hull_meV_per_atom": 0, "magnetic_order": "ferromagnetic"}, "notes_on_the_results": {"notes": ["The remaining notes are on the crystal's structure and ground state.", "The ground state's moments on uranium are the spins alone, without the orbital moments that spin–orbit coupling brings. The real moments on uranium, and their order, may be quite different, and in many such metals they vanish."]}, "run_times": {"this_property": ["Our DFT code, r²SCAN single point with Bader charges (16 atoms, 462 k-points, spin-polarised): 75 s on 16 vCPUs (AMD EPYC)."]}}